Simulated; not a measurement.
{"formula": "Ca(AsF6)F", "space_group": "P-1", "property": "band gap under pressure", "method": {"name": "r²SCAN, from cells of slightly less and more volume with the shape and atoms relaxed, at 0 K", "program": "dft", "known_error": "In our tests of r²SCAN on nine mostly stiff crystals without moments, the gap's dE/d ln V was on average 1.0 eV from the measured one and its dE/dP 7 meV per GPa, though a soft crystal's error per GPa can be many times that."}, "notes": ["The remaining notes are on the crystal's structure and ground state.", "The gap of a halide in r²SCAN is typically 25 to 35% too narrow, by our tests."], "caution": "Some of these results are doubtful; see the notes after them.", "values": {"gap_slope_with_pressure_meV_per_GPa": 20.1, "gap_slope_with_log_volume_eV": -0.81, "least_direct_gap_slope_with_log_volume_eV": -0.8, "hydrostatic_bulk_modulus_GPa": 40.1}, "structure": {"cell": {"a": 4.507, "b": 7.399, "c": 7.159, "alpha": 75.01, "beta": 85.72, "gamma": 78.1}, "sites": [["Ca", "2i", 0.2203, 0.1572, 0.3344], ["As", "2i", 0.3224, 0.3141, 0.8113], ["F", "2i", 0.057, 0.1927, 0.9435], ["F", "2i", 0.0772, 0.5324, 0.8036], ["F", "2i", 0.1729, 0.3059, 0.5955], ["F", "2i", 0.2663, 0.9025, 0.593], ["F", "2i", 0.4119, 0.5635, 0.3111], ["F", "2i", 0.4314, 0.9023, 0.1898], ["F", "2i", 0.4622, 0.3114, 0.0337]], "relaxed_in": "r²SCAN", "starting_structure": "a guess, made by putting other elements into another crystal's structure, and relaxing or resizing it with learned potentials"}, "ground_state": {"method": "r²SCAN", "program": "dft", "energy_above_hull_meV_per_atom": 4, "band_gap_eV": 5.87, "magnetic_order": "none"}, "notes_on_the_results": {"notes": ["With 2% less and more volume (steps of 0.02 in ln V), and the shape and atoms relaxed, the pressure changes by +0.86 and −0.75 GPa, which is a bulk modulus of 40.1 GPa. Each 1% of volume changes a by 0.32%, b by 0.55% and c by 0.29%, and the angles too.", "The r²SCAN gap changes by +17 meV when squeezed and by −16 meV when stretched, so dE/d ln V is −0.81 eV and dE/dP is 20.1 meV per GPa.", "The gap stays direct, so the least direct gap has nearly the same slope.", "A slope of under 1 eV in the volume is within the method's error, so even its sign is unsure."]}, "run_times": {"this_property": ["r²SCAN relaxation in a fixed cell, 11 runs (18 atoms, 192 k-points): from 16 s (1 step) to 36 s (5 steps) on 16 vCPUs (AMD EPYC), summing to 4.7 min.", "r²SCAN single point with band energies, 3 runs (18 atoms, 45 k-points): from 9 s (bands at 81 k-points) to 11 s (bands at 75 k-points) on 16 vCPUs (AMD EPYC), summing to 29 s.", "Together these used 82 vCPU-minutes."]}}